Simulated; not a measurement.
{"formula": "Ti3Si2", "space_group": "P4/mbm", "property": "phonon-limited electrical resistivity", "method": {"name": "Harmonic phonons and their coupling to the electrons by linear response in r²SCAN, without spin–orbit coupling, and then the Boltzmann equation, whose result our own script scales to the converged plasma energy", "program": "dft", "known_error": "In our tests it gave 0.35 to 1.6 times the measured resistivities of 37 compounds, and typically 0.85 times."}, "notes": ["The mesh of phonons stands for a supercell 12 Å wide. The electrons' smearing of 0.4 eV, with which the phonons were calculated, can hide a weak charge-density wave. For the sums over the Fermi surface, the phonons and their coupling were interpolated onto a much denser mesh.", "The resistivity that is given without an axis is the inverse of the conductivity's mean over directions, the mean free path is a mean too, and the plasma energy a root mean square.", "Spin fluctuations are left out, and if they are strong here they would add to the resistivity.", "In our tests on 20 superconductors, λ in r²SCAN was typically 1.5 times the value inferred from experiment."], "caution": "Some of these results are doubtful; see the notes after them.", "structure": {"cell": {"a": 6.669, "c": 3.403}, "sites": [["Ti", "2a", 0, 0, 0], ["Ti", "4h", 0.1722, 0.6722, 0.5], ["Si", "4g", 0.3734, 0.8734, 0]], "relaxed_in": "r²SCAN", "starting_structure": "a calculated one from the Open Quantum Materials Database"}, "values": {"resistivity_300K_microohm_cm": 31, "resistivity_by_axis_300K_microohm_cm": {"a": 40, "c": 21}, "resistivity_rise_300K_percent_per_K": 0.41, "resistivity_77K_microohm_cm": 2.7, "resistivity_of_8nm_wire_along_best_of_three_axes_300K_microohm_cm": 30, "current_weighted_mean_free_path_300K_nm": 4.5, "drude_lifetime_300K_fs": 13, "electronic_thermal_conductivity_by_wiedemann_franz_300K_W_per_m_K": 23, "plasma_energy_eV": 3.5, "plasma_energy_by_axis_eV": {"a": 3.0, "c": 4.3}, "root_mean_square_fermi_speed_1e6_m_per_s": 0.31, "states_of_both_spins_at_fermi_level_per_eV_per_atom": 0.72, "electron_phonon_coupling_lambda": 0.32, "transport_electron_phonon_coupling": 0.36, "phonon_energy_below_which_half_of_the_transport_coupling_lies_meV": 26, "phonon_energy_below_which_half_of_the_resistivity_at_77K_lies_meV": 22}, "ground_state": {"method": "r²SCAN", "program": "dft", "energy_above_hull_meV_per_atom": 13, "magnetic_order": "none"}, "notes_on_the_results": {"notes": ["In μΩ cm, the resistivity is 1207 times the transport coupling, λ_tr, over the square of the plasma energy in eV, times 0.89 for how fully 300 K excites the phonons, and times 0.99 for the rest: the current favours the states that scatter least, and the bands change within kT of the Fermi level. The rise with temperature and the value at 77 K are by Ziman's formula, which at 77 K lay 10 to 80% above the full Boltzmann equation in our tests.", "The wire is a square one along c, the best of three directions at right angles, whose walls scatter every electron diffusely. Wires in other directions may differ: in our two tests on cubic metals, they gave up to 7% more in NiAl, and about twice as much in ReO₃.", "The mean free path isn't scaled to the converged plasma energy, and its convergence with the mesh for the Fermi surface wasn't checked. With an eighth of the points on the mesh for the Fermi surface, the resistivity comes out within 1%, and the wire's differs by 3%. The full mesh's density of states is within 3% of the converged one. The phonons' own mesh wasn't refined. At q = (0.5, 0, 0) and q = (0.5, 0, 0.5) in the reciprocal axes of the cell that is given, where a distortion would double the primitive cell, the phonons are merely interpolated, so an instability there could be missed."]}, "run_times": {"this_property": ["r²SCAN single point, 2 runs (10 atoms): 3 s (72 k-points) and 16 s (576 k-points) on 4 vCPUs.", "r²SCAN relaxation (10 atoms, 252 k-points, 2 steps): 6 s on 4 vCPUs (Intel Xeon 6975P-C).", "r²SCAN DFPT electron–phonon coupling with its ground state, Boltzmann resistivity and Eliashberg equations (10 atoms, 216 k-points, 8-point q-mesh, 4,096-point fine k- and q-mesh): 15 min on 60 vCPUs (AMD EPYC).", "Together these used 15 vCPU-hours."]}}